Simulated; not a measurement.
{"step": "AlH(acac)* → Al(acac)* + H*", "abbreviations": {"acac": "acetylacetonate, C5H7O2"}, "face": "Ir(111)", "about": "Part of a network of reactions for the thermal atomic layer deposition of Ir on itself. The slab was cut from the crystal at rev-vdW-DF2's lattice (a = 3.859 Å), and is 11.1 Å thick, with its lowest 67% of atoms held. In rev-vdW-DF2's tests of this slab with Cl, CO and an adatom, a finer k-mesh than the energies' moved an energy of adsorption by up to 0.02 eV (1.0%), a wider cell (where the site was the same) by 0.05 eV (2.3%), and more held layers by 0.06 eV (2.9%), where the percentages are of those energies' mean size.", "method": "Plane-wave PAW DFT in our DFT code. rev-vdW-DF2 made the structures and vibrations, from starts that learned potentials proposed, and r²SCAN+rVV10, optB88-vdW and RPBE are single points on those structures. optB88-vdW is close kin to rev-vdW-DF2, so their agreement shows little, and RPBE has no dispersion, so it binds large fragments too weakly. A star marks what is adsorbed. Each fragment is alone in its cell on a clean face, where a film that grows is crowded and rough. Energies are electronic, with no zero-point energy unless they say so. The slab is Ir96, with its lowest 64 atoms held, in a cell of 1.03 nm² by 30 Å, with a dipole correction. Its k-mesh is 2×2 shifted for structures and 3×3 shifted for energies, which are extrapolated from a Gaussian smearing of 0.2 eV. Each energy had a search for lower electronic states. rev-vdW-DF2's also tested for a magnet, and the other methods have spin only where it found one. Wavenumbers are with the slab held still, so by the reduced mass the stretch of a bond to one of its atoms is too low, by up to about half where that atom is much the lighter. Reactants and products are each at their lowest found, and apart, from runs that aren't among those timed here. Atoms count as bonded within 1.22 times the sum of their covalent radii plus 0.1 Å, and hollows of different stacking aren't told apart.", "search": "The learned potential PET-MAD began 18 scans and 40 guesses with the bonds half made, and refined the lowest, which it also tried at 24 other places. Another learned potential climbed from 32 copies of the lowest tops. DFT tried 4 of the lowest paths, and a lower one may exist. Moves between sites and conformers are taken to be faster than the step. One calculator jumped between all these structures, which is the likely cause of any warning on its trajectory's energy.", "known_errors": ["Against 15 barriers of small molecules on Ru, Rh, Ir and NiAl, derived from measurements (three are those of functionals that match molecular beams, one of them RPBE), the mean absolute error was 0.41 eV (46% of the mean size) in rev-vdW-DF2, 0.50 (55%) in r²SCAN+rVV10, 0.35 (39%) in optB88-vdW and 0.16 (18%) in RPBE. On average rev-vdW-DF2 put the 7 from the gas 0.56 eV (77%) too low, the 5 splittings on the surface 0.29 eV (31%) too low and the 3 recombinations 0.28 eV (22%) too high. In rev-vdW-DF2, 29 differences between them of over 0.2 eV (0.87 on average) were 58% off, and 86% had the right sign. So rev-vdW-DF2 missed our pass mark (0.2 eV and 25%, with differences under 50% off and 85% right in sign). RPBE met it. Trends between faces are barely tested. No measured case had a halogen, a precursor or a large ligand, or was on Mo or a silicide.", "In all 26 whole reactions that were checked against tabulated enthalpies (of metal halides, carbonyls and RuO₄), all four methods put the way from the gaseous precursor to the film too far uphill, by a mean 1.6 to 1.9 eV a molecule (47% to 57% of the mean size). Their spread doesn't show this error, and how it's shared among the steps is unknown.", "A random 162 steps were searched again on PET-MAD alone, about three times as hard and from another seed. In rev-vdW-DF2 its top was over 0.1 eV lower (about 14% of a typical barrier) in 24, and that much higher in 11. Only 10 of the lower ones were converged saddles that lead to the products, and those were at most 0.5 eV lower.", "As a test of the program alone, VASP made r²SCAN+rVV10 single points on the same structures for 1099 steps of smaller fragments without spin. Its barriers differed from our DFT code's by a mean 0.004 eV (0.6% of their mean size), and by at most 0.03."], "outcome": "In DFT a rough band between a minimum of the reactants and one of the products showed no saddle above both, so the top is the highest minimum on it.", "top_above_the_reactants_eV": {"rev-vdW-DF2": 0.17, "r²SCAN+rVV10": 0.21, "optB88-vdW": 0.21, "RPBE": 0.14, "range": "0.07 eV, 38% of their mean size (0.04 eV without RPBE)"}, "reaction_energy_eV": {"rev-vdW-DF2": 0.07, "r²SCAN+rVV10": 0.11, "optB88-vdW": 0.06, "RPBE": 0.06, "range": "0.05 eV, of values near zero (0.05 eV without RPBE)", "signs": "agree"}, "rates": {"about": "By transition-state theory, at kT/h over the highest in free energy of the top and the two sides, with no tunnelling, diffusion or count of equivalent paths. Where two fragments meet, a constant is per site, and is to be multiplied by both coverages. The adsorbate's atoms vibrate harmonically on a rigid slab, with imaginary modes and those under 50 cm⁻¹ raised to that, which understates the entropy of what is loosely bound.", "°C": [200, 300, 400], "forward": {"rev-vdW-DF2_zero_point_change_to_the_top_eV": -0.06, "rev-vdW-DF2_prefactor_over_the_top_at_300_°C_per_s": "1.2e+14", "log10_rate_constant_per_s": {"rev-vdW-DF2": [12.5, 12.7, 12.9], "r²SCAN+rVV10": [12.0, 12.3, 12.6], "optB88-vdW": [12.4, 12.8, 12.9], "RPBE": [12.6, 12.8, 12.9], "range": [0.6, 0.5, 0.3], "range_without_RPBE": [0.5, 0.5, 0.3]}}, "backward": {"rev-vdW-DF2_zero_point_change_to_the_top_eV": -0.06, "rev-vdW-DF2_prefactor_over_the_top_at_300_°C_per_s": "7.7e+13", "log10_rate_constant_per_s": {"rev-vdW-DF2": [13.0, 13.1, 13.1], "r²SCAN+rVV10": [13.0, 13.1, 13.1], "optB88-vdW": [12.8, 13.1, 13.1], "RPBE": [13.0, 13.1, 13.1], "range": [0.2, 0.0, 0.0], "range_without_RPBE": [0.2, 0.0, 0.0]}}}, "in_rev-vdW-DF2": {"apart": {"AlH(acac)*": "Al to 3 Ir; H to 1 Ir", "Al(acac)*": "Al to 3 Ir", "H*": "H to 1 Ir"}, "along_the_path": {"before": {"eV_against_the_top_on_the_structures_mesh": -0.16, "parting_Al1–H16_Å": 2.02, "bonded": "Al to 3 Ir; H to 1 Ir"}, "top": {"eV_against_the_top_on_the_structures_mesh": 0.0, "parting_Al1–H16_Å": 2.98, "bonded": "Al to 3 Ir; H to 1 Ir"}, "after": {"eV_against_the_top_on_the_structures_mesh": 0.0, "parting_Al1–H16_Å": 2.98, "bonded": "Al to 3 Ir; H to 1 Ir"}}, "at_the_top": {"bonds_to_the_slab_Å": {"Al1–Ir(s)": [2.44, 2.48, 2.84], "H16–Ir(s)": [1.73]}, "own_bonds_Å": {"C2–C6": 1.49, "Al1–O7": 1.82, "C6–O7": 1.3, "C6–C8": 1.4, "C8–C10": 1.4, "C10–C11": 1.49, "Al1–O15": 1.82, "C10–O15": 1.3}, "bader_charge_e": 1.24, "bader_charges_e": {"Al1": 2.26, "C2": 0.01, "C6": 0.71, "O7": -1.3, "C8": -0.04, "C10": 0.72, "C11": 0.02, "O15": -1.3}, "work_function_eV": {"clean": 5.75, "with_it": 4.09}, "d_band_centre_of_the_bonded_atoms_when_clean_eV": -2.13, "largest_move_of_a_slab_atom_Å": 0.13, "wavenumbers_cm-1": "187i 15 28 45 52 87 111 123 146 162 182 242 267 366 387 398 411 534 552 617 638 701 783 933 936 1000 1007 1011 1017 1169 1286 1337 1345 1353 1407 1413 1426 1428 1491 1514 1523 2922 2935 2997 3008 3059 3060 3127", "structure_Å": "Al1 0.00 0.00 2.04; C2 -1.65 2.89 4.31; H3 -2.39 2.91 5.11; H4 -0.77 3.50 4.58; H5 -2.08 3.36 3.41; C6 -1.22 1.51 3.95; O7 -0.20 1.44 3.14; C8 -1.89 0.37 4.42; H9 -2.73 0.51 5.09; C10 -1.47 -0.94 4.14; C11 -2.15 -2.12 4.73; H12 -2.73 -2.61 3.92; H13 -1.40 -2.85 5.06; H14 -2.82 -1.86 5.55; O15 -0.49 -1.20 3.32; H16 2.68 -0.98 1.20; Ir(s) -1.37 -0.43 0.02; Ir(s) 0.05 1.98 0.01; Ir(s) 1.44 -0.42 0.13"}}, "notes": ["Another path has a saddle in rev-vdW-DF2, at +0.50 eV from this top."], "doubts": ["Some of these results are doubtful; see the notes after them."], "notes_on_the_results": {"doubts": ["The top has an imaginary mode, of 187i cm⁻¹, so a lower structure may lie near."]}, "run_times": ["a search for a fragment's poses with the learned potential PET-MAD (112 atoms): 1,379 s on 16 vCPUs (AMD EPYC).", "a search for a step's saddles with the learned potential PET-MAD (112 atoms): 1,173 s on 16 vCPUs (AMD EPYC).", "rev-vdW-DF2 search for a saddle and its ends in our DFT code, with the learned potential PET-MAD choosing the steps, 2 runs (112 atoms): 1,236 to 4,285 s each on 16 vCPUs (Intel Xeon).", "rev-vdW-DF2 relaxation of a slab in our DFT code (96 atoms): 58 s on 16 vCPUs (AMD EPYC).", "rev-vdW-DF2 single point on a slab in our DFT code, with a search for lower electronic states, 3 runs (96 to 112 atoms): 37 to 2,014 s each on 16 vCPUs (AMD EPYC, Intel Xeon).", "r²SCAN+rVV10 single point on a slab in our DFT code, with a search for lower electronic states, 2 runs (96 to 112 atoms): 276 to 434 s each on 16 vCPUs (AMD EPYC, Intel Xeon).", "optB88-vdW single point on a slab in our DFT code, with a search for lower electronic states, 2 runs (96 to 112 atoms): 70 to 147 s each on 16 vCPUs (AMD EPYC, Intel Xeon).", "RPBE single point on a slab in our DFT code, with a search for lower electronic states, 2 runs (96 to 112 atoms): 52 to 107 s each on 16 vCPUs (AMD EPYC, Intel Xeon).", "searches for saddles and their ends with a learned potential, and not DFT (112 atoms): 18 s on one shared H100.", "rev-vdW-DF2 force constants of an adsorbate by finite differences in our DFT code, 3 runs (112 atoms): 1,121 to 1,234 s each on 16 vCPUs (AMD EPYC)."]}